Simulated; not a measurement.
{"formula": "Rb2LiGaBi2", "space_group": "Ibam", "property": "effective masses", "method": {"name": "r²SCAN+rVV10 without spin–orbit coupling or phonons, as the bare bands' conductivity masses, averaged over each edge's carriers at 300 K", "program": "The DFT code and BoltzTraP2 26.3.1", "known_error": "In our tests on two lead chalcogenides, of whose gaps spin–orbit coupling takes much, masses without it were about four times the measured ones or more."}, "notes": ["A carrier's mass is the harmonic mean over directions.", "The distance to the next band is the least at one k-point, among the states within 0.1 eV of the edge.", "Coordinates of k are in the reciprocal axes of the conventional cell.", "The remaining notes are on the crystal's structure and ground state.", "The ground state's two gaps alone don't show whether spin–orbit coupling has inverted the bands.", "Without spin–orbit coupling, the gap in r²SCAN+rVV10 of a compound of Pb, Bi or Po can be far wider than the real one, as it is in PbTe and Bi₂Te₃.", "With spin–orbit coupling a gap in r²SCAN+rVV10 is usually too narrow, unless the bands are inverted, so it needn't be nearer the real one than the gap without."], "caution": "Some of these results are doubtful; see the notes after them.", "values": {"electron_mass_mₑ": 0.71, "electron_masses_by_direction_mₑ": {"along c": 0.41, "along a": 0.57, "along b": 19}, "electron_density_of_states_mass_mₑ": 3.7, "effective_density_of_conduction_states_at_300_K_per_cm3": 1.8e+20, "conduction_bottom_at": "zone-boundary point k = (0, 1, 0)", "distance_to_the_next_conduction_band_eV": 0.0, "hole_mass_mₑ": 0.54, "hole_masses_by_direction_mₑ": {"along a": 0.27, "along c": 0.56, "along b": 12}, "hole_density_of_states_mass_mₑ": 1.1, "effective_density_of_valence_states_at_300_K_per_cm3": 2.7e+19, "valence_top_at": "zone-boundary point k = (0, 1, 0)", "distance_to_the_next_valence_band_eV": 0.11}, "structure": {"cell": {"a": 6.976, "b": 16.462, "c": 7.031}, "sites": [["Rb", "8j", 0.238, 0.1676, 0], ["Li", "4a", 0, 0, 0.25], ["Ga", "4b", 0.5, 0, 0.25], ["Bi", "8j", 0.2281, 0.4065, 0]], "relaxed_in": "r²SCAN+rVV10", "starting_structure": "a calculated one from the Alexandria database"}, "ground_state": {"method": "r²SCAN+rVV10", "program": "dft", "energy_above_hull_meV_per_atom": 0, "magnetic_order": "none"}, "notes_on_the_results": {"notes": ["Spin–orbit coupling, which is left out, takes much of HSE06's gap, so the real masses may be far from these, and even several times lighter.", "HSE06 puts the conduction bottom at Γ, so the electrons' masses may differ from these.", "Spin–orbit coupling may invert these bands, which would make these masses false."]}, "run_times": {"this_property": ["r²SCAN+rVV10 single point with band energies, 6 runs (12 atoms, 64 k-points): from 11 s (bands at 261 k-points) to 33 s (bands at 195 k-points) on 16 vCPUs, summing to 1.8 min.", "r²SCAN+rVV10 single point with band energies (12 atoms, 64 k-points, bands at 1 k-point): 16 s on 4 vCPUs (Intel Xeon).", "BoltzTraP2, band interpolation and Boltzmann transport (12 atoms, 5 bands, 719 irreducible k-points): 10 s on 4 vCPUs (AMD EPYC).", "Together these used 31 vCPU-minutes."]}}